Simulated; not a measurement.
{"formula": "Ca2MgAsP", "space_group": "Cmc2_1", "property": "refractive index and optical absorption", "method": {"name": "r²SCAN by independent particles, moved to HSE06's gap, without excitons, local fields, phonons or spin–orbit coupling", "program": "dft", "known_error": "In our tests on 54 crystals with direct gaps over 1.2 eV, it missed the refractive index measured below the gap by 3% on average, while Abbe numbers were about a quarter too high, and absorption near the edge was often only half the measured."}, "notes": ["The onsets share the error of HSE06's gap. In our tests on 150 semiconductors to which it gave 1 to 4 eV, HSE06 missed the measured gap by 0.3 eV on average, and was up to about 1 eV too narrow in ionic ones.", "Coordinates of k are in the reciprocal axes of the conventional cell.", "The remaining notes are on the crystal's structure and ground state.", "The gap in r²SCAN is typically 20 to 30% too narrow, by our tests."], "values": {"refractive_index_at_long_wavelengths": 2.72, "electronic_permittivity": 7.37, "refractive_index_at_589_nm": 3.06, "refractive_index_at_589_nm_by_polarisation": {"along a": 3.07, "along b": 3.07, "along c": 3.04}, "birefringence_at_long_wavelengths": 0.032, "birefringence_at_589_nm": 0.034, "abbe_number": null, "onset_of_direct_absorption_at_1_per_μm_eV": 2.4, "onset_above_band_gap_eV": 0.44, "onset_of_direct_absorption_at_10_per_μm_eV": 2.95, "direct_absorption_at_589_nm_per_μm": 0, "efficiency_of_an_ideal_solar_cell_0.5_μm_thick_by_direct_absorption_percent": 11.6}, "structure": {"cell": {"a": 4.247, "b": 16.158, "c": 7.083}, "sites": [["Ca", "4a", 0, 0.033, 0], ["Ca", "4a", 0, 0.1985, 0.3265], ["Mg", "4a", 0, 0.4036, 0.1537], ["As", "4a", 0, 0.1766, 0.7508], ["P", "4a", 0, 0.4411, 0.7929]], "relaxed_in": "r²SCAN", "starting_structure": "a calculated one from the Open Quantum Materials Database"}, "ground_state": {"method": "r²SCAN", "program": "dft", "energy_above_hull_meV_per_atom": 11, "magnetic_order": "none"}, "notes_on_the_results": {"notes": ["Every transition is moved up by 0.35 eV, which makes the least direct gap 2.26 eV, as in HSE06. The band gap in HSE06 is 1.96 eV, and without phonons nothing is absorbed between the two.", "The transition across r²SCAN's least direct gap, at a point near k = (0, 0.59, 0), is weak: its Kane energy 2|p|²/m is 0.19 eV, as a mean over polarisations (0.00 along a, 0.11 along b and 0.46 along c). The first transition at that point whose mean Kane energy is 1 eV or more lies 0.71 eV higher.", "Some polarisation reaches 1 per μm at 2.31 eV, and at 2.46 eV all of them do, a spread of 0.14 eV. By axis, it is first reached at 2.39 eV along a, 2.46 eV along b and 2.31 eV along c.", "Up to 9 eV, the mean ε₂, smoothed by 0.1 eV, has a peak of 15 at 4.2 eV.", "The mean index rises by 0.3653 from 656 to 486 nm, for an Abbe number of 5.7, which doesn't count, since the crystal absorbs at or near those wavelengths.", "Sunlight (AM1.5G) offers 15.5 mA/cm² above the band gap of 1.96 eV, of which a film 500 nm thick on a mirror, with no reflection at its front, absorbs 7.7 by direct transitions. With only the radiative loss of a perfect absorber with that gap, a film's efficiency would be 11.6%.", "The remaining notes are on the crystal's structure and ground state.", "The crystal lies 11 meV per atom above another structure of this formula, one from OQMD in space group Cmc2_1 too but with its atoms arranged differently."]}, "run_times": {"this_property": ["HSE06 single point with band energies (10 atoms, 48 k-points, bands at 2 k-points): 30 s on 16 vCPUs (AMD EPYC).", "r²SCAN single point with independent-particle optics, 2 runs (10 atoms, 80 k-points): 29 s (1 k-point for the optics, 38 empty bands) and 4.1 min (65 empty bands, k·p interpolation between the k-points) on 4 vCPUs (AMD EPYC).", "Together these used 26 vCPU-minutes."]}}